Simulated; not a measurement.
{"formula": "Sr2MgAg2Zn", "space_group": "Ibam", "property": "relaxed structure and formation energy", "method": {"name": "r²SCAN", "program": "dft", "known_error": "On alloys and other crystals with few anions or none in our tests, it missed measured formation enthalpies by 0.05 eV per atom and volumes by 1.5% on average. Its competing phases and elements may have used any of our builds. Put on one zero, their energies agreed within 0.13 meV per atom in nine of ten, but about one magnetic run in fifty ended in another state."}, "notes": ["A learned potential took the relaxation's first steps, and DFT finished it. No distortion of lower symmetry was looked for, except any that an order of spins or orbitals brings, so the crystal may be unstable against one.", "The hull is built from a list of measured and predicted phases of these elements, in the same method. Most of those were relaxed by a learned potential and then loosely by DFT, which in a few left the potential's cell as it was.", "In our tests the cohesive energies of 22 transition metals missed by 0.4 eV per atom on average, and a compound carries its elements' errors in proportion.", "The states at the Fermi level are averaged over about 0.1 eV.", "The formation energy is relative to fcc Sr (ferromagnetic in r²SCAN, unlike the real metal; the moments lower that metal by about 8 meV per Sr atom), hcp Mg, fcc Ag and hcp Zn.", "Our list of phases has no other structure of this formula, so none was compared."], "values": {"formation_energy_eV_per_atom": -0.209, "energy_above_hull_meV_per_atom": 48, "cohesive_energy_eV_per_atom": 2.29, "band_gap_eV": 0.0, "states_at_fermi_level_per_eV_per_atom": 0.62, "unenhanced_sommerfeld_coefficient_mJ_per_K2_per_mol_of_atoms": 1.45, "density_g_per_cm3": 4.91, "volume_Å3_per_atom": 27.1, "magnetic_order": "none", "dimensions_of_bonding": 3, "is_polar": false, "nearest_neighbours_Å": {"Ag–Zn": 2.73, "Mg–Ag": 2.8, "Sr–Ag": 3.28}, "neighbours": {"Sr": "5 Ag at 3.28 to 3.56 Å, 2 Zn at 3.43 Å, 2 Mg at 3.47 Å and 4 Sr (2 at 4.09 and 2 at 4.15 Å) [1 more Ag at 4.10 Å]", "Mg": "4 Ag at 2.80 Å, 2 Zn at 3.22 Å, 2 Mg at 3.30 Å and 4 Sr at 3.47 Å [distorted cuboctahedron]", "Ag": "2 Zn at 2.73 Å, 2 Mg at 2.80 Å and 5 Sr at 3.28 to 3.56 Å", "Zn": "4 Ag at 2.73 Å, 2 Mg at 3.22 Å, 2 Zn at 3.30 Å and 4 Sr at 3.43 Å [distorted cuboctahedron]"}, "lowest_mixture_of_other_formulas": [{"formula": "SrAg", "space_group": "Pnma", "share_of_atoms": 0.467, "formation_energy_eV_per_atom": -0.29, "structure_is_from": "the Materials Project"}, {"formula": "SrMg4Ag2", "space_group": "P4_2/mnm", "share_of_atoms": 0.233, "formation_energy_eV_per_atom": -0.2, "structure_is_from": "Alexandria"}, {"formula": "SrZn5", "space_group": "Pnma", "share_of_atoms": 0.2, "formation_energy_eV_per_atom": -0.26, "structure_is_from": "the Materials Project"}, {"formula": "SrMgAg", "space_group": "Pnma", "share_of_atoms": 0.1, "formation_energy_eV_per_atom": -0.234, "structure_is_from": "OQMD"}], "energy_above_that_mixture_meV_per_atom": 48}, "structure": {"cell": {"a": 6.444, "b": 15.305, "c": 6.594}, "sites": [["Sr", "8j", 0.242, 0.3323, 0], ["Mg", "4a", 0, 0, 0.25], ["Ag", "8j", 0.2401, 0.6, 0], ["Zn", "4b", 0.5, 0, 0.25]], "relaxed_in": "r²SCAN", "before_relaxation": {"source": "a calculated one from the Alexandria database", "space_group": "Ibam", "cell": {"a": 6.51, "b": 15.445, "c": 6.577}, "sites": [["Sr", "8j", 0.2402, 0.3319, 0], ["Mg", "4a", 0, 0, 0.25], ["Ag", "8j", 0.245, 0.6038, 0], ["Zn", "4b", 0.5, 0, 0.25]]}}, "notes_on_the_results": {"notes": ["No lower state came from starting with parallel spins."]}, "run_times": {"relaxation_and_ground_state": ["The learned potential PET-MAD, first guess at the structure, which DFT may not use (12 atoms): 10 s on 4 vCPUs (AMD EPYC).", "r²SCAN single point, 5 runs (12 atoms): from 15 s (120 k-points, light settings) to 33 s (256 k-points) on 4 vCPUs (AMD EPYC), summing to 2.1 min.", "r²SCAN relaxation, 2 runs (12 atoms): 10 s (120 k-points, 4 steps) and 22 s (256 k-points, 5 steps) on 16 vCPUs (AMD EPYC).", "r²SCAN single point with band energies (12 atoms, 147 k-points, bands at 115 k-points): 12 s on 16 vCPUs (AMD EPYC).", "Together these used 21 vCPU-minutes."]}}